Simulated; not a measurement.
{"material": "amorphous SiO₂/largely crystalline HfO₂ with an oxide layer of 75% Mg and 25% Li", "family": "dipole layers between amorphous silica and largely crystalline hafnia", "design": {"dopant": "Mg", "codopant": "Li", "share": 25}, "added_cations_1e14_per_cm2": {"Li": 1.81, "Mg": 5.44}, "method": "Learned potentials made this structure. NEP89 quenched the two films, and PET-MAD relaxed them, and then, with every mass set to 25 u, melted the middle of the stack at 5000 K, held it at 3200 K for 4.5 ps, cooled it to 1400 K in 9 ps and then to 100 K, and relaxed it. r²SCAN at 500 eV (PAW, Γ point, dipole correction) then relaxed it for up to 12 steps, towards 0.12 eV/Å. Atoms tagged 0 stayed where the potentials put them, and those tagged 2 moved as one body. The undoped stacks' and crystalline oxides' values were calculated beforehand in the DFT code, with the same PAW files. A threshold shift is the vacuum step of a blank, which is the same stack with a layer of HfO₂, less this stack's.", "check_against_measurements": "This method missed its check: for six elements, differences between mean shifts were 0.32 V off, where 0.25 was allowed and predicting no change gives 0.44. That supports a large change's direction, and not its size. The other quantities are unchecked. No measured shift was compared for Li.", "limits": "There is no silicon channel, gate metal or fixed charge, and the layer was put at the interface by hand. The potentials have no explicit long-range electrostatics. PET-MAD's energies favour large dipoles more than r²SCAN's do, so it probably exaggerates differences between layers. The slab's free faces can set its gap. The melt's height is fixed by an assumed volume for each oxide, which the added thickness mostly repeats.", "note": "This is one small glass. Its step scatters from glass to glass by 0.6 to 1.2 V, depending on the layer, so only the mean of many is a prediction. A state's shares are as the DFT code divides it among the atoms, and another division would give other shares.", "zero_of_the_shifts": "The blank only adds HfO₂ to HfO₂, which should shift nothing, yet its vacuum step lies 0.26 ± 0.05 V from that of the stack with no layer, for an unknown cause. So the zero of these shifts is unsure by about that much, and those from the blank were mostly more negative than the measured ones.", "threshold_shift_of_all_cells_V": {"mean": -0.521, "standard_error": 0.086, "cells": 126, "mean_from_the_stack_with_no_layer": -0.262}, "r2SCAN": {"vacuum_step_hafnia_less_silica_eV": -0.054, "slab_gap_eV": 4.244, "highest_filled_state_shares": {"O": 0.95, "Si": 0.0, "Hf": 0.05, "Mg": 0.0, "Li": 0.0}, "lowest_empty_state_shares": {"O": 0.66, "Si": 0.27, "Hf": 0.04, "Mg": 0.02, "Li": 0.01}, "threshold_shift_V": -1.495, "largest_force_left_eV_per_angstrom": 0.079, "dopants": {"Li": {"effective_coordination_number": 2.94, "oxygen_bond_angstrom": 1.918, "share_of_its_oxygens_on_Si": 0.75, "share_of_its_oxygens_on_Hf": 0.25}, "Mg": {"effective_coordination_number": 4.91, "oxygen_bond_angstrom": 2.064, "share_of_its_oxygens_on_Si": 0.45, "share_of_its_oxygens_on_Hf": 0.62}}, "Si_O_Si_bridges": 43, "oxygens_on_one_Si": 11, "O_O_bonds": 0}, "structure_from_the_learned_potentials": {"cell_angstrom": [10.5, 10.5, 28.0], "elements": "O O Si O O O O O O O Si O O O Si Si O O Si Si O O Si Si O O Si O Si Si O Si Si Si Si Si O Si Si O Si O Si O O O O O Si O O O O O O Si O O O O O O O Si O O Si O O O O O Hf O O Hf O O O O O Hf Hf Hf O Hf O O O O Hf O O O Hf O O Hf Hf O O O O O O O Hf O O O Hf Hf Hf O O O O O O O O Hf O O O Hf Hf Hf O Hf O Hf O O Hf O O O O Hf Hf Hf O O Mg Mg Mg O Mg Mg O O O O O Li Mg O Li", "tags": "010111010010110100001001011111000111000000000101000011110111110111111000211212212211112222212211112211211212211121122121221121121222211211221221111111111111111", "positions_angstrom": [[8.918, 8.432, 8.497], [4.477, 2.64, 13.015], [9.775, 1.052, 7.264], [7.927, 10.253, 10.259], [5.665, 8.284, 15.003], [5.679, 0.821, 11.266], [4.837, 8.443, 8.095], [3.329, 4.822, 16.979], [6.283, 1.078, 8.711], [0.777, 1.049, 6.676], [9.293, 7.703, 14.122], [5.702, 6.305, 5.667], [0.854, 0.164, 11.071], [4.995, 6.633, 10.098], [7.134, 6.383, 6.539], [3.542, 9.277, 11.576], [3.78, 4.45, 5.412], [2.109, 9.531, 5.552], [1.842, 8.138, 6.393], [5.511, 2.351, 8.066], [9.854, 8.589, 11.1], [2.535, 3.349, 7.366], [4.111, 5.93, 6.063], [8.812, 3.398, 10.519], [6.579, 3.515, 7.843], [0.532, 10.348, 13.433], [0.48, 1.357, 10.062], [1.0, 5.642, 11.925], [0.559, 9.278, 12.201], [8.561, 8.778, 10.082], [4.159, 5.885, 7.687], [8.142, 3.76, 7.565], [2.794, 3.078, 8.935], [0.884, 3.451, 14.188], [2.106, 4.529, 11.694], [7.754, 5.242, 12.771], [8.94, 2.442, 6.964], [2.239, 0.499, 6.25], [9.228, 8.556, 6.907], [8.087, 7.658, 6.137], [5.133, 6.892, 8.53], [8.111, 5.044, 6.54], [3.501, 2.99, 6.101], [4.367, 2.756, 9.134], [4.866, 2.257, 6.591], [10.212, 2.632, 10.759], [2.849, 6.98, 5.744], [6.322, 5.974, 12.218], [3.508, 9.333, 8.425], [3.264, 0.193, 7.531], [6.653, 6.576, 8.082], [2.259, 8.384, 7.962], [7.342, 7.816, 10.679], [1.628, 4.78, 14.734], [3.374, 5.129, 12.51], [4.944, 1.161, 12.676], [0.204, 7.961, 6.45], [2.422, 4.161, 10.117], [7.601, 2.346, 10.688], [8.636, 6.487, 13.242], [0.232, 7.871, 13.36], [1.523, 3.169, 12.622], [8.663, 4.085, 9.076], [6.888, 0.975, 10.225], [3.534, 9.637, 10.0], [8.61, 4.642, 11.536], [5.922, 7.274, 11.266], [1.867, 1.822, 9.382], [9.805, 3.432, 14.351], [9.102, 10.183, 6.655], [2.8, 1.732, 5.319], [9.939, 0.973, 8.884], [10.354, 7.936, 22.254], [5.145, 10.035, 18.976], [9.471, 2.88, 17.132], [6.854, 2.689, 22.257], [8.847, 7.93, 18.5], [1.607, 3.982, 22.629], [3.354, 1.213, 20.867], [2.823, 7.026, 15.398], [10.352, 9.188, 20.671], [3.354, 2.687, 22.255], [5.175, 1.181, 17.44], [6.989, 8.931, 18.557], [10.36, 0.053, 16.909], [8.528, 6.317, 17.274], [8.604, 1.543, 22.681], [3.354, 6.464, 20.869], [6.855, 6.463, 20.869], [8.602, 9.232, 22.629], [8.604, 5.351, 21.156], [8.523, 10.424, 18.993], [10.355, 6.466, 20.865], [1.603, 1.541, 22.679], [10.367, 9.361, 18.505], [4.478, 2.295, 15.975], [8.465, 9.085, 13.973], [0.101, 3.942, 18.471], [3.354, 7.938, 22.256], [5.104, 1.541, 22.68], [1.554, 10.409, 19.084], [6.615, 7.311, 17.402], [10.353, 1.215, 20.868], [5.788, 0.482, 13.84], [3.82, 7.486, 17.726], [5.104, 6.791, 22.681], [6.902, 9.861, 14.919], [6.853, 9.187, 20.672], [10.353, 3.938, 20.674], [6.746, 10.156, 16.943], [4.82, 6.869, 16.026], [8.167, 3.139, 15.531], [6.855, 7.936, 22.256], [1.356, 8.083, 18.015], [0.002, 5.519, 17.145], [5.1, 3.982, 22.629], [8.6, 3.983, 22.631], [1.683, 5.274, 19.027], [6.854, 1.214, 20.869], [4.957, 2.553, 18.789], [8.606, 6.791, 22.681], [5.104, 0.101, 21.156], [4.879, 5.168, 14.862], [8.523, 4.996, 18.986], [3.354, 3.938, 20.671], [3.496, 3.808, 15.322], [6.618, 3.924, 18.556], [1.603, 0.102, 21.154], [5.191, 5.138, 19.033], [5.104, 5.352, 21.157], [5.103, 9.232, 22.629], [8.602, 0.102, 21.156], [6.854, 3.936, 20.673], [9.255, 7.275, 15.653], [3.187, 9.214, 18.517], [1.602, 9.232, 22.627], [1.739, 2.23, 14.945], [7.351, 4.761, 16.655], [3.354, 9.186, 20.672], [10.354, 2.687, 22.257], [1.919, 6.343, 17.155], [1.603, 5.352, 21.157], [1.603, 6.791, 22.681], [1.636, 2.779, 18.109], [3.347, 3.849, 18.73], [1.966, 6.513, 13.561], [5.144, 4.498, 13.01], [3.343, 0.133, 17.143], [1.879, 1.184, 13.085], [1.582, 1.181, 16.996], [8.175, 1.136, 15.241], [2.134, 8.588, 12.004], [4.895, 8.383, 11.924], [7.208, 4.122, 13.765], [6.975, 2.282, 17.282], [10.031, 6.579, 11.691], [8.593, 1.028, 17.299], [3.559, 0.2, 12.461], [9.859, 0.148, 14.845]]}, "structure_after_r2SCAN": {"cell_angstrom": [10.5, 10.5, 28.0], "elements": "O O Si O O O O O O O Si O O O Si Si O O Si Si O O Si Si O O Si O Si Si O Si Si Si Si Si O Si Si O Si O Si O O O O O Si O O O O O O Si O O O O O O O Si O O Si O O O O O Hf O O Hf O O O O O Hf Hf Hf O Hf O O O O Hf O O O Hf O O Hf Hf O O O O O O O Hf O O O Hf Hf Hf O O O O O O O O Hf O O O Hf Hf Hf O Hf O Hf O O Hf O O O O Hf Hf Hf O O Mg Mg Mg O Mg Mg O O O O O Li Mg O Li", "tags": "010111010010110100001001011111000111000000000101000011110111110111111000211212212211112222212211112211211212211121122121221121121222211211221221111111111111111", "positions_angstrom": [[8.918, 8.432, 8.497], [4.385, 2.692, 12.887], [9.775, 1.052, 7.264], [7.938, 10.296, 10.249], [5.673, 8.264, 14.755], [5.682, 0.813, 11.285], [4.837, 8.443, 8.095], [3.259, 4.854, 16.7], [6.283, 1.078, 8.711], [0.777, 1.049, 6.676], [9.235, 7.766, 14.0], [5.702, 6.305, 5.667], [0.864, 0.171, 11.039], [4.994, 6.652, 10.096], [7.134, 6.383, 6.539], [3.525, 9.303, 11.556], [3.78, 4.45, 5.412], [2.109, 9.531, 5.552], [1.842, 8.138, 6.393], [5.511, 2.351, 8.066], [9.869, 8.613, 11.023], [2.535, 3.349, 7.366], [4.111, 5.93, 6.063], [8.799, 3.409, 10.519], [6.579, 3.515, 7.843], [0.521, 10.338, 13.373], [0.473, 1.368, 10.055], [1.002, 5.738, 11.742], [0.545, 9.274, 12.149], [8.558, 8.817, 10.063], [4.159, 5.885, 7.687], [8.142, 3.76, 7.565], [2.794, 3.078, 8.935], [0.79, 3.536, 14.014], [2.088, 4.603, 11.575], [7.744, 5.24, 12.715], [8.94, 2.442, 6.964], [2.239, 0.499, 6.25], [9.228, 8.556, 6.907], [8.087, 7.658, 6.137], [5.133, 6.892, 8.53], [8.111, 5.044, 6.54], [3.501, 2.99, 6.101], [4.367, 2.756, 9.134], [4.866, 2.257, 6.591], [10.179, 2.618, 10.756], [2.849, 6.98, 5.744], [6.351, 6.033, 12.166], [3.508, 9.333, 8.425], [3.264, 0.193, 7.531], [6.653, 6.576, 8.082], [2.259, 8.384, 7.962], [7.328, 7.87, 10.638], [1.522, 4.872, 14.562], [3.361, 5.175, 12.398], [4.87, 1.2, 12.643], [0.204, 7.961, 6.45], [2.417, 4.231, 10.009], [7.563, 2.387, 10.691], [8.653, 6.392, 13.323], [0.186, 7.875, 13.248], [1.496, 3.258, 12.471], [8.663, 4.085, 9.076], [6.878, 0.997, 10.236], [3.52, 9.667, 9.984], [8.633, 4.704, 11.474], [5.922, 7.33, 11.245], [1.864, 1.84, 9.395], [9.71, 3.515, 14.1], [9.102, 10.183, 6.655], [2.8, 1.732, 5.319], [9.939, 0.973, 8.884], [10.286, 7.931, 21.947], [5.075, 10.044, 18.668], [9.394, 2.866, 16.89], [6.786, 2.683, 21.949], [8.76, 7.914, 18.306], [1.539, 3.977, 22.321], [3.286, 1.208, 20.559], [2.818, 7.077, 15.126], [10.285, 9.183, 20.363], [3.286, 2.682, 21.947], [5.095, 1.171, 17.133], [6.926, 8.938, 18.289], [10.29, 0.062, 16.642], [8.462, 6.341, 17.046], [8.536, 1.538, 22.373], [3.286, 6.459, 20.561], [6.787, 6.458, 20.561], [8.535, 9.226, 22.321], [8.537, 5.346, 20.848], [8.459, 10.424, 18.699], [10.287, 6.461, 20.557], [1.535, 1.536, 22.371], [10.301, 9.335, 18.207], [4.292, 2.358, 15.782], [8.353, 9.05, 13.583], [0.034, 3.958, 18.187], [3.286, 7.932, 21.948], [5.036, 1.536, 22.373], [1.478, 10.405, 18.773], [6.545, 7.306, 17.161], [10.286, 1.209, 20.56], [5.629, 0.576, 13.889], [3.754, 7.48, 17.474], [5.037, 6.786, 22.373], [6.886, 9.85, 14.677], [6.785, 9.182, 20.364], [10.285, 3.933, 20.367], [6.721, 10.152, 16.668], [4.796, 6.875, 15.81], [8.089, 3.11, 15.298], [6.788, 7.931, 21.948], [1.288, 8.098, 17.668], [-0.1, 5.531, 16.828], [5.032, 3.977, 22.322], [8.533, 3.978, 22.323], [1.597, 5.302, 18.711], [6.786, 1.209, 20.561], [4.915, 2.52, 18.505], [8.539, 6.786, 22.373], [5.036, 0.096, 20.848], [4.891, 5.182, 14.668], [8.459, 4.999, 18.7], [3.286, 3.932, 20.363], [3.426, 3.873, 15.03], [6.549, 3.912, 18.254], [1.535, 0.096, 20.846], [5.132, 5.122, 18.704], [5.036, 5.346, 20.849], [5.036, 9.226, 22.321], [8.535, 0.097, 20.848], [6.786, 3.931, 20.365], [9.194, 7.591, 15.578], [3.114, 9.206, 18.219], [1.534, 9.227, 22.319], [1.612, 2.296, 14.749], [7.317, 4.78, 16.373], [3.286, 9.181, 20.364], [10.286, 2.682, 21.949], [1.836, 6.344, 16.833], [1.535, 5.347, 20.849], [1.535, 6.786, 22.373], [1.567, 2.793, 17.852], [3.295, 3.836, 18.422], [1.95, 6.638, 13.355], [5.141, 4.521, 12.832], [3.28, 0.112, 16.835], [1.803, 1.227, 12.994], [1.521, 1.175, 16.781], [8.174, 1.109, 14.956], [2.128, 8.575, 11.96], [4.892, 8.435, 11.89], [7.112, 4.044, 13.551], [6.89, 2.28, 16.933], [9.979, 6.57, 11.615], [8.531, 1.011, 17.029], [3.506, 0.231, 12.406], [9.864, 0.194, 14.734]]}, "run_times": ["melt and quench of 2 cells with the learned potential PET-MAD, 64 runs (159 atoms): 2,486 to 4,878 s each on 4 vCPUs (AMD EPYC, Intel Xeon).", "r²SCAN relaxation, 127 runs (159 atoms): 87 to 1,360 s each on 16 vCPUs (AMD EPYC, Intel Xeon).", "HSE06 single point, 4 runs (159 atoms): 569 to 758 s each on 16 vCPUs (Intel Xeon)."]}